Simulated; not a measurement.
{"formula": "Ca3Ag2Al9", "space_group": "Immm", "property": "orbital make-up of the electronic states", "method": {"name": "r²SCAN, with Löwdin's projections of the states", "program": "our DFT code", "known_error": "In our tests on 61 crystals, our DFT code and VASP agreed within 0.05 eV on a centre and 1 point on a share nine times in ten, but another choice of orbitals often changes a share by 10 to 60% of itself, and typically moves a centre by 0.1 eV, or by 0.3 for an early metal's d and 0.7 for a metal's p."}, "notes": ["Our DFT code projects the states on free atoms' orbitals, made orthogonal by Löwdin's method, and our own script averages over energy, so counts and shares are approximate.", "A shell's centre is the mean energy of the middle 80% of its filled states, over all its element's atoms, and its marks are the means around their 10% and 90% points. Its count includes its share of the bonds, so a formally empty shell has one too.", "Energies are from the Fermi level, and states are counted down to −12 eV, or −17 for Al 3p. A shell may have gaps between its marks, so its centre is a mean and needn't be a level. Weight in a distant band can pull a mark far out, and the centre too.", "Densities of states are of both spins, and are converged to about 5%, except beside narrow peaks and in dips. Those at the Fermi level are averaged over about 0.1 eV, so beside a steep edge they take in its tail.", "The rest of the states lies in shells that aren't named, such as most elements' outer s, or in no orbital, as between the atoms. Most metals' empty p shells aren't projected on, so their neighbours' counts and shares take in part of that weight.", "The empty d shell of Ca is projected on for the shares, and not for the counts.", "The d shell of Ca is wide enough to take in part of the neighbours' states, so its weight at the Fermi level can be too high."], "structure": {"cell": {"a": 4.431, "b": 9.861, "c": 12.829}, "sites": [["Ca", "2a", 0, 0, 0], ["Ca", "4i", 0, 0, 0.2969], ["Ag", "4h", 0, 0.184, 0.5], ["Al", "2d", 0.5, 0, 0.5], ["Al", "8l", 0, 0.2817, 0.1409], ["Al", "8l", 0, 0.3656, 0.3451]], "relaxed_in": "r²SCAN", "starting_structure": "a calculated one from the Alexandria database"}, "values": {"filled_shells": {"Ag 4d": {"electrons_per_atom": 9.7, "centre_eV": -5.84, "lower_mark_eV": -6.5, "upper_mark_eV": -4.7}, "Al 3p": {"electrons_per_atom": 2.5, "centre_eV": -3.01, "lower_mark_eV": -6.9, "upper_mark_eV": -0.8}}, "states_at_the_fermi_level_per_eV_per_atom": 0.2, "mean_states_per_eV_per_atom_in_ranges_from_the_fermi_level": {"−1.5 to 0 eV": 0.37, "−0.3 to 0 eV": 0.23, "0 to 0.3 eV": 0.2, "0 to 1.5 eV": 0.34}, "shares_at_the_fermi_level_percent": {"Al 3p": 56, "Ca 3d": 24, "Ag 4d": 3, "the rest": 17}, "states_at_the_fermi_level_per_eV_per_atom_of_its_element": {"Ca 3d": 0.23, "Ag 4d": 0.036, "Al 3p": 0.17}}, "ground_state": {"method": "r²SCAN", "program": "our DFT code", "energy_above_hull_meV_per_atom": 22, "magnetic_order": "none"}, "notes_on_the_results": {"notes": ["Within 1.5 eV of the Fermi level the density of states, per eV and atom and averaged over about 0.1 eV, is highest (0.51) at −1.35 eV. Within 1.5 eV of the Fermi level it is lowest (0.19) at +0.05 eV."]}, "run_times": {"this_property": ["Our DFT code, r²SCAN single point with density of states, 2 runs (14 atoms, 9×9×9 k-mesh, 16×16×16 k-mesh for the density of states): 48 to 88 s each on 16 vCPUs (AMD EPYC).", "Of these, the runs added for the analysis of the shells (methods run: r²SCAN) used 13 vCPU-minutes.", "Of these, the runs added for the analysis of the Fermi level (methods run: r²SCAN) used 23 vCPU-minutes.", "A calculation may also rest on runs that weren't added for it."]}}